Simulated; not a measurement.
{"formula": "Cs2NaBrF6", "space_group": "I4/mmm", "property": "relaxed structure and formation energy", "method": {"name": "r²SCAN", "program": "dft", "known_error": "On oxides and halides in our tests, it missed measured formation enthalpies by 0.07 eV per atom and volumes by 1% on average. Its competing phases and elements may have used any of our builds. Put on one zero, their energies agreed within 0.13 meV per atom in nine of ten, but about one magnetic run in fifty ended in another state."}, "notes": ["A learned potential took the relaxation's first steps, and DFT finished it. No distortion of lower symmetry was looked for, except any that an order of spins or orbitals brings, so the crystal may be unstable against one.", "The hull is built from a list of measured and predicted phases of these elements, in the same method. Most of those were relaxed by a learned potential and then loosely by DFT, which in a few left the potential's cell as it was.", "A label such as F1 counts that element's sites, in the structure's order.", "The formation energy is relative to bcc Cs, bcc Na, solid Br₂ and F₂ molecules.", "Our list of phases has no other structure of this formula, so none was compared.", "The gap of a halide in r²SCAN is typically 25 to 35% too narrow, by our tests."], "structure": {"cell": {"a": 5.971, "c": 10.816}, "sites": [["Cs", "4d", 0, 0.5, 0.25], ["Na", "2a", 0, 0, 0], ["Br", "2b", 0, 0, 0.5], ["F", "4e", 0, 0, 0.2019], ["F", "8h", 0.2739, 0.2739, 0]], "relaxed_in": "r²SCAN", "before_relaxation": {"source": "a calculated one from the Alexandria database", "space_group": "I4/mmm", "cell": {"a": 6.081, "c": 11.132}, "sites": [["Cs", "4d", 0, 0.5, 0.25], ["Na", "2a", 0, 0, 0], ["Br", "2b", 0, 0, 0.5], ["F", "4e", 0, 0, 0.2009], ["F", "8h", 0.2755, 0.2755, 0]]}}, "values": {"formation_energy_eV_per_atom": -2.18, "energy_above_hull_meV_per_atom": 33, "cohesive_energy_eV_per_atom": 3.08, "band_gap_eV": 3.27, "gap_is_direct": false, "least_direct_gap_eV": 3.33, "density_g_per_cm3": 4.16, "volume_Å3_per_atom": 19.28, "magnetic_order": "none", "dimensions_of_bonding": 3, "is_polar": false, "nearest_neighbours_Å": {"Br–F": 1.91, "Na–F": 2.18, "Cs–F": 3.03}, "neighbours": {"Cs": "12 F (4 at 3.03 and 8 at 3.44 Å) [distorted CsF₁₂ cuboctahedron]", "Na": "6 F (2 at 2.18 and 4 at 2.31 Å) [NaF₆ octahedron]", "Br": "4 F at 1.91 Å [BrF₄ square]", "F1": "1 Na at 2.18 Å and 4 Cs at 3.03 Å", "F2": "1 Br at 1.91 Å, 1 Na at 2.31 Å and 4 Cs at 3.44 Å"}, "lowest_mixture_of_other_formulas": [{"formula": "CsBrF4", "space_group": "Immm", "share_of_atoms": 0.6, "formation_energy_eV_per_atom": -1.752, "structure_is_from": "the Materials Project"}, {"formula": "CsF", "space_group": "Fm-3m", "share_of_atoms": 0.2, "formation_energy_eV_per_atom": -2.856, "structure_is_from": "the Materials Project"}, {"formula": "NaF", "space_group": "Fm-3m", "share_of_atoms": 0.2, "formation_energy_eV_per_atom": -2.951, "structure_is_from": "the Materials Project"}], "energy_above_that_mixture_meV_per_atom": 33}, "notes_on_the_results": {"notes": ["Through its 6 F, Na shares corners with 4 Br. Through its 4 F, Br shares corners with 4 Na. That count leaves out Cs.", "No moments survive from a start with parallel spins.", "The band gap is indirect, from a point near k = (0.14, 0.14, 1) to a point near k = (0.4, 0, 0). The least direct gap lies at a point near k = (0.31, 0, 0). Here k is in the reciprocal axes of the conventional cell."]}, "run_times": {"relaxation_and_ground_state": ["The learned potential PET-MAD, first guess at the structure, which DFT may not use (10 atoms): 9 s on 4 vCPUs (AMD EPYC).", "r²SCAN single point, 2 runs (10 atoms): 6 s (200 k-points) and 10 s (75 k-points, spin-polarised) on 4 vCPUs.", "r²SCAN relaxation (10 atoms, 75 k-points, 6 steps): 20 s on 4 vCPUs (Intel Xeon).", "r²SCAN single point with band energies, 2 runs (10 atoms, 75 k-points): 8 s (bands at 51 k-points) and 10 s (bands at 28 k-points) on 4 vCPUs.", "Together these used 4.2 vCPU-minutes."]}}